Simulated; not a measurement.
{"formula": "Ba2MgTaO6", "space_group": "Fm-3m", "property": "optical response and colour of a metal", "method": {"name": "r²SCAN", "program": "dft", "known_error": "In our tests on 21 metals, its reflectance near 633 nm missed the measured one by 4 percentage points in the median, but by 19 to 28 in copper, TiN and AuAl₂, and in an earlier test by 38 in VN."}, "notes": ["The spectrum is that of independent particles, without local fields or spin–orbit coupling. The free electrons' damping isn't calculated, but taken as 0.1 eV. The transitions between bands are smeared by 0.1 eV, and their lifetimes, which would smooth peaks and dips, are left out.", "A reflectance is a flat surface's at normal incidence, and the colour is that of its mirror reflection in daylight. They and ε are means over polarisations. The film is free-standing and has that mean ε, and the sunlight is AM1.5G. The sphere is far smaller than the wavelength, and a value for a range is a mean over photon energy.", "These are the figures of the magnetic order that is given, and can change much with that order. The plasma energy and colour can be far off if the moments are false.", "The lowest plasmon is taken as the first energy at which ε₁ rises through zero with an ε₂ under 2, or under 5 if that zero is sharp. The strongest peak of energy loss can lie far higher.", "The remaining notes are on the crystal's structure and ground state.", "r²SCAN can give a metal moments that are too large, or that the real one lacks, and can choose the wrong order."], "caution": "The crystal's structure or ground state is in some doubt; see the notes after the results.", "structure": {"cell": {"a": 8.199}, "sites": [["Ba", "8c", 0.25, 0.25, 0.25], ["Mg", "4a", 0, 0, 0], ["Ta", "4b", 0.5, 0.5, 0.5], ["O", "24e", 0.2572, 0, 0]], "relaxed_in": "r²SCAN", "starting_structure": "a calculated one from the Alexandria database"}, "values": {"unscreened_plasma_energy_of_free_electrons_eV": 1.8, "lowest_plasmon_eV": 1.24, "interband_onset_eV": null, "width_of_clear_window_above_plasmon_eV": 3.94, "reflectance_percent": {"450 nm": 9, "550 nm": 8, "633 nm": 5, "650 nm": 5}, "permittivity_at_633_nm": {"ε1": 2.5, "ε2": 0.17}, "interband_ε2": {"0.5 eV": 6.2, "0.75 eV": 3.2, "1 eV": 0.99, "1.25 eV": 0.45, "1.5 eV": 0.34, "2 eV": 0.11, "3 eV": 0.08, "5 eV": 0.28}, "colour_CIELAB": {"L*": 33, "a*": -4, "b*": -6, "C*": 8}, "sunlight_absorbed_by_an_opaque_piece_percent": 82, "daylight_through_a_10_nm_film_percent": 97, "absorption_of_a_small_sphere_in_water_um2_per_um3": {"400 to 700 nm": 0.95, "700 to 1350 nm": 10}, "mean_interband_ε2_from_800_to_2500_nm": 1.9}, "ground_state": {"method": "r²SCAN", "program": "dft", "energy_above_hull_meV_per_atom": 77, "magnetic_order": "ferromagnetic"}, "notes_on_the_results": {"notes": ["With the transitions between bands, the lowest plasmon lies at 1.24 eV, where the mean ε₁ rises through zero and ε₂, with the free electrons' part, is 0.65.", "Up to 8 eV, the mean ε₂ of the transitions between bands has local peaks of 0.19 at 2.6 eV and 5.7 at 5.8 eV. It is already over 1 at 0.3 eV, the lowest energy that is looked at, so no onset is given. But it falls under 1 higher up. Counting only energies below 5 eV, it stays there longest from 1.00 eV, and that stretch ends at 5.18 eV. It stays under 1 from the plasmon up to 5.18 eV, which is a clear window of 3.94 eV.", "Between 0.5 and 5 eV, a small sphere of it in water absorbs with its most prominent peak at 0.92 eV, where its cross-section for each volume is 52 μm² per μm³ and ε is −3.0 + 1.8i. The sphere's plasmon needs ε₁ near −3.5 and a small ε₂.", "The remaining notes are on the crystal's structure and ground state.", "The crystal's carriers and moments are those of holes in its anions' p bands. A functional without exact exchange spreads such holes too far, and so can a hybrid on the same symmetric structure. A real crystal would probably trap them, on single anions or in bonds between two, and not be a magnetic metal."]}, "run_times": {"this_property": ["r²SCAN single point with independent-particle optics (10 atoms, 9×9×9 k-mesh, 99 bands, k·p interpolation between the k-points, spin-polarised): 56 s on 4 vCPUs (AMD EPYC)."]}}